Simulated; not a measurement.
{"formula": "CuZnF6", "space_group": "P-31c", "property": "Bader charges", "method": {"name": "r²SCAN, with Bader's analysis of the density", "program": "our DFT code", "known_error": "In our tests on over 100 crystals, our DFT code's and VASP's mean charges of an element differed by 0.01 e in the median, and by about 0.3 e at most, in perchlorates, where our DFT code's match a calculation with all the electrons."}, "notes": ["A Bader charge is not an oxidation state: in a salt it's usually smaller, and in an alloy it also counts how the atoms share the space.", "Our own script averages the atoms' charges, and gives any maximum of the density on a bond between two like atoms of a non-metal or metalloid to those atoms.", "Electrons between the atoms, as in an electride, count as an atom's unless the density has a maximum there.", "The remaining notes are on the crystal's structure and ground state.", "Without a U, r²SCAN can turn an insulating oxide or halide with moments into a metal.", "r²SCAN can give a metal moments that are too large, or that the real one lacks, and can choose the wrong order."], "caution": "The crystal's structure or ground state is in some doubt; see the notes after the results.", "values": {"mean_charges_e": {"Cu": 1.83, "Zn": 1.69, "F": -0.59}, "mean_basin_volumes_Å3": {"Cu": 6.5, "Zn": 7.8, "F": 12.5}}, "structure": {"cell": {"a": 4.795, "c": 8.943}, "sites": [["Cu", "2b", 0, 0, 0], ["Zn", "2c", "1/3", "2/3", 0.25], ["F", "12i", 0.0215, 0.3232, 0.1195]], "relaxed_in": "r²SCAN", "starting_structure": "a calculated one from the Alexandria database"}, "ground_state": {"method": "r²SCAN", "program": "our DFT code", "energy_above_hull_meV_per_atom": 45, "magnetic_order": "ferromagnetic"}, "notes_on_the_results": {"notes": ["The remaining notes are on the crystal's structure and ground state.", "Another structure of this formula, one from Alexandria in space group R-3, lies 11 meV per atom below the crystal.", "The Cu ions lie on a symmetry axis and, by a rough count from the net moment, may have their d level partly filled. Uniform strains that split it led to no clearly lower state, but no run started from a Jahn–Teller distortion that alternates from ion to ion. So r²SCAN could have missed a gap that needs such a distortion, or an order of the orbitals or charges."]}, "run_times": {"this_property": ["Our DFT code, r²SCAN single point with Bader charges (16 atoms, 768 k-points, spin-polarised): 43 s on 16 vCPUs (AMD EPYC)."]}}